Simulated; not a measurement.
{"formula": "PbUSiO6·H2O", "space_group": "P2_1/c", "property": "band gap", "method": {"name": "HSE06, without phonons or spin–orbit coupling, but for the values that name the coupling", "program": "dft", "known_error": ""}, "notes": ["The change that spin–orbit coupling makes to the gap is from HSE06 made self-consistent with it.", "HSE06's band edges weren't searched for again with the coupling, so its gap with that may really be narrower.", "Coordinates of k are in the reciprocal axes of the conventional cell."], "caution": "The crystal's structure or ground state is in some doubt; see the notes after the results.", "values": {"band_gap_eV": 3.58, "gap_type": "direct", "valence_top_at": "zone-boundary point k = (0.5, 0, 0)", "conduction_bottom_at": "zone-boundary point k = (0.5, 0, 0)", "least_direct_gap_eV": 3.58, "band_gap_with_spin_orbit_eV": 3.39, "least_direct_gap_with_spin_orbit_eV": 3.39}, "structure": {"cell": {"a": 6.782, "b": 6.897, "c": 13.293, "beta": 104.24}, "sites": [["Pb", "4e", 0.065, 0.0658, 0.3783], ["U", "4e", 0.4758, 0.227, 0.1769], ["H", "4e", 0.0622, 0.5192, 0.589], ["H", "4e", 0.1341, 0.5238, 0.3751], ["Si", "4e", 0.4042, 0.7107, 0.0738], ["O", "4e", 0.0695, 0.0723, 0.9103], ["O", "4e", 0.1747, 0.633, 0.026], ["O", "4e", 0.2051, 0.2249, 0.6634], ["O", "4e", 0.2486, 0.6855, 0.2999], ["O", "4e", 0.4102, 0.5935, 0.6441], ["O", "4e", 0.4629, 0.2315, 0.5112], ["O", "4e", 0.4774, 0.0606, 0.3338]], "relaxed_in": "r²SCAN", "starting_structure": "a calculated one from the Materials Project"}, "ground_state": {"method": "r²SCAN", "program": "dft", "energy_above_hull_meV_per_atom": 0, "band_gap_eV": 2.05, "band_gap_with_spin_orbit_eV": 1.86, "magnetic_order": "none"}, "notes_on_the_results": {"notes": ["A uranyl group also absorbs light from about 2.5 eV (Skrodzki et al., 2018, Sci. Rep. 8, 11629), by an excitation within the group, which a band gap leaves out.", "The remaining notes are on the crystal's structure and ground state.", "The ground state's band edges weren't searched for again with spin–orbit coupling, so its gap with that may be too wide."]}, "run_times": {"this_property": ["HSE06 single point with band energies (48 atoms, 24 k-points, bands at 5 k-points): 7.0 min on 32 vCPUs (AMD EPYC).", "HSE06 single point with band energies (48 atoms, 9 k-points, bands at 2 k-points): 2.9 min on 16 vCPUs (AMD EPYC).", "HSE06+SOC single point with band energies (48 atoms, 9 k-points, bands at 2 k-points): 40 min on 8 vCPUs (AMD EPYC).", "Together these used 9.9 vCPU-hours."]}}